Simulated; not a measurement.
{"guest": "Zr", "face": "Ta(110)", "about": "Zr in place of Ta, from the face inwards. That bears on whether it gathers at the face of a growing film of Ta, or is buried in it.", "method": "Plane-wave PAW DFT in VASP 6.6.1, with its usual datasets at 450 eV. rev-vdW-DF2 made the structures, from the proposals of the learned potential PET-MAD. RPBE, BEEF-vdW and r²SCAN+rVV10 are single points on those, with all lengths scaled to each one's own lattice. The face is an ideal one, in a small cell with no other defect, and energies are electronic unless they say otherwise. The slab is Ta48, 11.6 Å thick with its lowest 16 atoms held, in a cell of 0.62 nm² by 25.2 Å. Its k-mesh is 3×3 for structures and 4×4 shifted for energies, which are extrapolated from a Gaussian smearing of 0.2 eV, and have a dipole correction. The slab's runs have no spin, and each state was tested for a magnet from one start in rev-vdW-DF2. Against rev-vdW-DF2's, lengths are +1.2% in RPBE, +0.7% in BEEF-vdW, +0.1% in r²SCAN+rVV10. The guest is counted from solid Zr, and the atom that it replaces from solid Ta.", "search": "One Ta atom was replaced in each of 3 of its planes. At each site, PET-MAD relaxed 32 starts up to 1.5 Å off the site, and DFT the lowest one or two that stayed within 2.4 Å of it and left the other atoms on theirs. Any structure in which whole planes of the film had slid was set aside, even if lower, since these values are for the unfaulted film. The guest may be lower between the atoms, on top of the face, or where a neighbour has filled the site, none of which is sought here, and nor is any barrier.", "known_errors": ["Our check against measurements, mostly quoted ones, had only lone atoms in pure metals, with no halogen and only two on a lattice site. It added the interstitials' zero-point energies. For the deepest H's energy against the enthalpy of solution in the bulk, in 14 cases (H), rev-vdW-DF2 was off by a mean 0.11 eV (24% of their mean size), and by 21% in the changes between them, which met our mark. The first figure is 42% in RPBE, 52% in BEEF-vdW and 23% in r²SCAN+rVV10. For the face's state against the deepest, beside the enthalpy of segregation, in 15 cases (C, S, Si and H), rev-vdW-DF2 was off by a mean 0.29 eV (23% of their mean size), and by 56% in the changes between them, which missed our mark. The first figure is 25% in RPBE, 25% in BEEF-vdW and 30% in r²SCAN+rVV10. Those on a lattice site were off by 0.70 eV (50%) and 0.75 eV (79%), against measurements that we had marked beforehand as weak.", "In random samples, the differences between a case's states and tops moved by a mean 0.01 eV (1% of their mean size) and at most 0.10 eV, in 174 cases, with two more k-points each way in rev-vdW-DF2. Lone atoms' formation energies then moved by a mean 0.01 eV (1% of their mean size) and at most 0.14 eV, in 171 cases. The Bader charges' grid wasn't tested.", "Our DFT code, a second code with its own datasets, differed on the energies between states and tops by a mean 0.02 eV (1% of their mean size) and at most 0.14 eV, in 122 cases, and in r²SCAN+rVV10 by a mean 0.02 eV (1% of their mean size) and at most 0.15 eV, in 122 cases. It didn't repeat the formation energies.", "On lattice sites, a larger slab moved those differences in rev-vdW-DF2 by a mean 0.11 eV (13% of their mean size) and at most 0.53 eV, in 18 cases, and the formation energies by a mean 0.09 eV (5% of their mean size) and at most 0.59 eV, in 20 cases.", "Between the atoms, a larger slab moved those differences in rev-vdW-DF2 by a mean 0.08 eV (4% of their mean size) and at most 0.37 eV, in 9 cases, and the formation energies by a mean 0.05 eV (4% of their mean size) and at most 0.20 eV, in 9 cases.", "With three times the starts, on the same potential, 1 of 119 states and 1 of 15 tops were new or over 0.05 eV lower."], "sites": [{"site_under_the_outermost_atoms_Å": 0.0, "the_guest_lies": "in the site", "formation_energy_eV": {"rev-vdW-DF2": -0.44, "RPBE": -0.38, "BEEF-vdW": -0.41, "r²SCAN+rVV10": -0.44, "range": "0.06 eV, 14% of their mean size", "signs": "agree"}, "energy_over_that_at_4.6_Å_eV": {"rev-vdW-DF2": -0.91, "RPBE": -0.89, "BEEF-vdW": -0.92, "r²SCAN+rVV10": -1.0, "range": "0.11 eV, 12% of their mean size", "signs": "agree"}, "in_rev-vdW-DF2": {"move_off_the_site_Å": 0.24, "height_over_the_clean_face's_outermost_atoms_Å": 0.24, "nearest_neighbours_Å": {"Ta": [2.94, 2.94, 2.94, 2.94, 2.97, 2.97, 3.29, 3.3, 3.39, 3.39]}, "bader_charge_e": 0.67, "largest_move_of_a_film_atom_Å": 0.08, "it_and_its_neighbours_Å": "Zr 0.00 0.00 0.24; Ta 0.00 -2.93 -0.01; Ta 2.76 0.97 -0.01; Ta -2.76 -0.97 -0.01; Ta -0.01 2.93 -0.01; Ta 1.34 -0.95 -2.24; Ta -1.35 0.95 -2.24; Ta 2.68 -1.90 -0.01; Ta -2.69 1.90 -0.01; Ta -1.35 -1.90 -2.23; Ta 1.34 1.90 -2.23"}}, {"site_under_the_outermost_atoms_Å": 2.2, "the_guest_lies": "in the site", "formation_energy_eV": {"rev-vdW-DF2": 0.5, "RPBE": 0.54, "BEEF-vdW": 0.53, "r²SCAN+rVV10": 0.6, "range": "0.10 eV, 18% of their mean size", "signs": "agree"}, "energy_over_that_at_4.6_Å_eV": {"rev-vdW-DF2": 0.03, "RPBE": 0.03, "BEEF-vdW": 0.02, "r²SCAN+rVV10": 0.03, "range": "0.01 eV, of values near zero", "signs": "too near zero to tell"}, "in_rev-vdW-DF2": {"move_off_the_site_Å": 0.02, "height_over_the_clean_face's_outermost_atoms_Å": -2.22, "nearest_neighbours_Å": {"Ta": [2.85, 2.85, 2.89, 2.89, 2.89, 2.89, 2.92, 2.92, 3.23, 3.23, 3.3, 3.3, 3.31, 3.31]}, "bader_charge_e": 0.85, "largest_move_of_a_film_atom_Å": 0.09, "it_and_its_neighbours_Å": "Zr 0.00 0.00 -2.22; Ta -1.41 0.99 0.06; Ta 1.41 -0.99 0.06; Ta -2.72 -0.97 -2.22; Ta 0.00 -2.89 -2.22; Ta 0.00 2.89 -2.22; Ta 2.73 0.97 -2.22; Ta -1.37 0.97 -4.61; Ta 1.37 -0.97 -4.61; Ta -1.34 -1.90 0.02; Ta 1.34 1.90 0.02; Ta -2.69 1.91 -2.23; Ta 2.69 -1.90 -2.23; Ta -1.35 -1.90 -4.57; Ta 1.35 1.90 -4.57"}}, {"site_under_the_outermost_atoms_Å": 4.6, "the_guest_lies": "in the site", "formation_energy_eV": {"rev-vdW-DF2": 0.47, "RPBE": 0.51, "BEEF-vdW": 0.51, "r²SCAN+rVV10": 0.56, "range": "0.09 eV, 18% of their mean size", "signs": "agree"}, "in_rev-vdW-DF2": {"move_off_the_site_Å": 0.02, "height_over_the_clean_face's_outermost_atoms_Å": -4.56, "nearest_neighbours_Å": {"Ta": [2.91, 2.91, 2.91, 2.91, 2.91, 2.91, 2.93, 2.93, 3.29, 3.29, 3.31, 3.31, 3.32, 3.32]}, "bader_charge_e": 0.8, "largest_move_of_a_film_atom_Å": 0.08, "it_and_its_neighbours_Å": "Zr 0.00 0.00 -4.56; Ta -0.01 -2.91 -4.55; Ta -2.74 -0.97 -4.55; Ta 2.74 0.97 -4.55; Ta 0.01 2.91 -4.55; Ta 1.37 -0.96 -2.17; Ta -1.36 0.97 -2.17; Ta -1.37 0.97 -6.96; Ta 1.37 -0.97 -6.96; Ta 2.69 -1.90 -4.56; Ta -2.69 1.90 -4.56; Ta -1.35 -1.91 -2.21; Ta 1.35 1.91 -2.21; Ta -1.35 -1.91 -6.92; Ta 1.35 1.91 -6.92"}}], "run_times": ["rev-vdW-DF2 single points on a crystal at several volumes in VASP, 2 runs (1 to 2 atoms): 289 to 398 s each on 16 vCPUs (AMD EPYC, Intel Xeon).", "RPBE single points on a crystal at several volumes in VASP, 2 runs (1 to 2 atoms): 25 to 52 s each on 16 vCPUs (AMD EPYC, Intel Xeon).", "BEEF-vdW single points on a crystal at several volumes in VASP, 2 runs (1 to 2 atoms): 356 to 386 s each on 16 vCPUs (AMD EPYC, Intel Xeon).", "r²SCAN+rVV10 single points on a crystal at several volumes in VASP, 2 runs (1 to 2 atoms): 97 to 272 s each on 16 vCPUs (AMD EPYC).", "a search with the learned potential PET-MAD, 4 runs (48 atoms): 24 to 43 s each on 16 vCPUs (AMD EPYC, Intel Xeon).", "rev-vdW-DF2 relaxation of a slab in VASP, with the learned potential PET-MAD choosing the steps, 5 runs (48 atoms): 746 to 947 s each on 16 vCPUs (AMD EPYC).", "rev-vdW-DF2 single point on a slab in VASP, with Bader's charges by critic2, 4 runs (48 atoms): 341 to 478 s each on 16 vCPUs (AMD EPYC).", "RPBE, BEEF-vdW and r²SCAN+rVV10 single points on a slab in VASP, 4 runs (48 atoms): 2,018 to 3,477 s each on 16 vCPUs (AMD EPYC, Intel Xeon).", "rev-vdW-DF2 test for spin in VASP, 4 runs (48 atoms): 870 to 2,677 s each on 16 vCPUs (AMD EPYC)."]}